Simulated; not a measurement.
{"formula": "Hf3TiCr8", "space_group": "P3m1", "property": "plasma frequency and Fermi velocity", "method": {"name": "r²SCAN", "program": "The DFT code and BoltzTraP2 26.3.1", "known_error": "In our tests on 28 metals, its plasma frequencies missed the measured ones by 13% in the median and were mostly too high, most of all in the magnets Fe and FeSn, at 1.7 and 2.6 times the measured."}, "notes": ["BoltzTraP2 interpolated the bands from 168 irreducible k-points. The sums over the Fermi surface are at 300 K, without spin–orbit coupling, averaged over magnetic domains. The plasma frequency is Drude's, unscreened. All electrons are taken to have one mean free path λ, which isn't calculated. Correlations that make electrons heavier are left out.", "These are the figures of the magnetic order that is given, and can change much with that order.", "The remaining notes are on the crystal's structure and ground state.", "r²SCAN puts the magnetic metals Cr, Fe and Co too low in energy beside many of their compounds, so one that has been made can seem unstable, most of all where that element is among its competing phases.", "r²SCAN can give a metal moments that are too large, or that the real one lacks, and can choose the wrong order."], "caution": "The crystal's structure or ground state is in some doubt; see the notes after the results.", "structure": {"cell": {"a": 5.011, "c": 8.03}, "sites": [["Hf", "1a", 0, 0, 0], ["Hf", "1a", 0, 0, 0.381], ["Hf", "1b", "1/3", "2/3", 0.5071], ["Ti", "1b", "1/3", "2/3", 0.8824], ["Cr", "1c", "2/3", "1/3", 0.4431], ["Cr", "1c", "2/3", "1/3", 0.9417], ["Cr", "3d", 0.4969, 0.5031, 0.1884], ["Cr", "3d", 0.8357, 0.1643, 0.6959]], "relaxed_in": "r²SCAN", "starting_structure": "a calculated one from the Alexandria database"}, "values": {"plasma_frequency_eV": 2.57, "rms_fermi_velocity_1e5_m_per_s": 2.66, "resistivity_times_mean_free_path_1e-16_ohm_m2": 20.6, "lowest_plasma_frequency_eV": 2.43, "highest_plasma_frequency_eV": 2.83, "resistivity_times_mean_free_path_along_best_axis_1e-16_ohm_m2": 18.8, "resistivity_times_mean_free_path_along_worst_axis_1e-16_ohm_m2": 21.7}, "ground_state": {"method": "r²SCAN", "program": "dft", "energy_above_hull_meV_per_atom": 115, "magnetic_order": "antiferromagnetic"}, "notes_on_the_results": {"notes": ["The plasma frequency is 2.43 eV in the ab plane and 2.83 along c, with a root mean square of 2.57. On their own k-mesh, these sums have 0.52 states per eV and atom at the Fermi level.", "The resistivity times λ is 21.7 × 10⁻¹⁶ Ω m² in the ab plane and 18.8 along c, with a harmonic mean of 20.6.", "The remaining notes are on the crystal's structure and ground state.", "In its magnetic order, a distortion strains the crystal by up to 0.4%, which is averaged out in the structure that is given."]}, "run_times": {"this_property": ["r²SCAN single point with band energies, 4 runs (24 atoms, 350 k-points, spin-polarised): from 7.9 min (bands at 70 k-points) to 12 min (bands at 168 k-points) on 16 vCPUs (Intel Xeon), summing to 40 min.", "BoltzTraP2, band interpolation and Boltzmann transport, 2 runs (24 atoms, 32 bands): 5 s (70 irreducible k-points) and 6 s (168 irreducible k-points) on 4 vCPUs (AMD EPYC).", "Together these used 11 vCPU-hours."]}}